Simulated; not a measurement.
{"formula": "Zn2Fe(PO4)2", "space_group": "P-1", "property": "lattice thermal conductivity", "of": {"temperature_K": 600}, "method": {"name": "the phonons' Boltzmann equation with three-phonon, four-phonon and isotope scattering but none by spins, and wave-like tunnelling between branches, on forces from r²SCAN+U", "program": "The DFT code, phono3py 4.13 and FourPhonon 1.3, with our own scripts for the force constants", "known_error": "In our tests near 300 K, some in PBEsol, crystals that were too anharmonic for this method or had imaginary modes came out at 0.3 to 4 times the measured value."}, "notes": ["The crystal is taken as perfectly ordered, and any mixing of its elements on one kind of site, as in a solid solution, would usually lower the conductivity, and greatly if their masses differ widely.", "The forces are those of the ferromagnetic state that was calculated, at 0 K. Heat that the spins carry is left out, and so is their scattering of phonons. That scattering would lower the lattice's part, above all where the spins are disordered. In our test at 300 K, MnF₂, MnO and MnTe, and NiO and Fe₂O₃ with a U, came out at 0.7 to 1.4 times their measured conductivities, but Cr₂O₃ at 3.4 times.", "An element's sites are numbered in the order in which the structure lists them.", "Wavevectors q are in the reciprocal axes of the conventional cell.", "The remaining notes are on the crystal's structure and ground state.", "The crystal's structure is within 0.1 Å of space group P-3.", "In our tests on oxides, the gap in r²SCAN with a U missed measured ones by 0.5 eV on average, and was about as often too wide as too narrow.", "r²SCAN+U can choose the wrong magnetic order, or give one to a crystal that really has none.", "With a U, an order of the d orbitals can distort a crystal far more than it really does."], "caution": "Some of these results are doubtful; see the notes after them.", "values": {"conductivity_W_per_m_K": null}, "structure": {"cell": {"a": 5.003, "b": 5.038, "c": 7.174, "alpha": 89.74, "beta": 89.59, "gamma": 60.46}, "sites": [["Zn", "2i", 0.3335, 0.3309, 0.7214], ["Fe", "1a", 0, 0, 0], ["P", "2i", 0.333, 0.3332, 0.2501], ["O", "2i", 0.0462, 0.3256, 0.1752], ["O", "2i", 0.327, 0.6257, 0.1753], ["O", "2i", 0.3335, 0.33, 0.459], ["O", "2i", 0.3732, 0.9501, 0.8259]], "relaxed_in": "r²SCAN+U (U = 2.5 eV on Fe)", "starting_structure": "a calculated one, made by putting other elements into a structure from the Materials Project or the Crystallography Open Database and relaxing it with the learned potential PET-OMat"}, "ground_state": {"method": "r²SCAN+U", "program": "dft", "energy_above_hull_meV_per_atom": 5, "magnetic_order": "ferromagnetic", "kind_of_order_is_decided_in_this_method": false}, "notes_on_the_results": {"notes": ["Those differ slightly, which adds to the error of any difference between the runs, and can by itself fail a check.", "The conductivity isn't settled, since at 600 K the calculated widths of its phonons are on average 11.9% of their frequencies, and we trust this perturbation theory only up to 8%. Without four-phonon scattering, whose calculated rates are unsure once they are so high, the mean width would be 6.4%. The fitted force constants give no imaginary phonon.", "The solution itself came to 1.36 W/(m K), as a mean over directions. That and the figures below may be far off, and count as no values. In our tests, crystals that were too anharmonic mostly came out at 0.4 to 0.9 times their measured conductivities, but CuI at 4 times. The force constants were fitted to the forces in 142 randomly displaced supercells, with Born charges found by perturbation theory with PBEsol+U, on the crystal as relaxed in that, with a U of 3.5 eV on Fe.", "By direction, the solution came to 1.34 W/(m K) along a, 1.31 along b and 1.40 along c, and its principal values are 1.30, 1.33 and 1.43. The lowest lies 5° from b.", "The heat capacity is 3.00 MJ/(m³ K). In displacements as large as classical thermal motion's, the cubic forces are 21% of the harmonic ones. The strongest bonds set that figure, which says little of a loosely held atom. Over all the modes, most of which carry little heat, the phonons' widths are on average 11.9% of their frequencies, and would be 6.4% without four-phonon scattering. Four-phonon collisions make 41% of the scattering of those that carry the heat.", "Half of the heat is carried by phonons below 56 cm⁻¹, and nine tenths below 287, in a spectrum that reaches 1284 and whose widest gap runs from 638 to 935. Half is carried by free paths of over 7.5 nm, in modes that hold 0.47% of the heat capacity. Half is carried by phonons that are faster than 3.0 km/s, and half by those that live longer than 2.1 ps. These medians follow whichever modes still carry the heat, so more scattering can raise them.", "By frequency, in steps of 100 cm⁻¹ from zero, the shares of the heat are 74, 12, 5, 1, 1, 0, 1, 0, 0 and 2%, with 4% above 1000. By branch, counted from the lowest at each wavevector, the first 6 carry 19, 38, 16, 2, 3 and 2%, and the other 33 together 20%.", "These are the 8 modes with the largest shares of the heat on this mesh of 567 wavevectors, each with its number of equivalent wavevectors, its frequency, speed and lifetime, and their joint share: branch 2 at q = (1/9, 1/9, 0), ×2, 29 cm⁻¹, 3.3 km/s, 15 ps, 3.8%; branch 2 at q = (0, 1/9, 0), ×2, 27 cm⁻¹, 3.4 km/s, 13 ps, 3.5%; branch 3 at q = (0, 0, 1/7), ×2, 43 cm⁻¹, 6.3 km/s, 3.8 ps, 2.7%; branch 3 at q = (0, 1/9, 0), ×2, 56 cm⁻¹, 6.3 km/s, 2.8 ps, 2.5%; branch 2 at q = (1/9, 0, 0), ×2, 27 cm⁻¹, 3.1 km/s, 11 ps, 2.5%; branch 2 at q = (0, 0, 1/7), ×2, 23 cm⁻¹, 3.3 km/s, 12 ps, 2.5%; branch 3 at q = (1/9, 0, 0), ×2, 56 cm⁻¹, 6.0 km/s, 2.5 ps, 2.1%; branch 2 at q = (1/9, 0, −1/7), ×2, 34 cm⁻¹, 3.4 km/s, 9.6 ps, 2.0%. The modes nearest Γ also stand for the longer waves that the mesh misses, so their shares, and those of the lowest frequencies, depend on the mesh. The four-phonon rates are sampled at random, so the lifetime and share of a mode that is scattered mostly that way can be far off.", "It would be 58% higher without four-phonon scattering, the same with one isotope of each element, and the same by relaxation times, which treat every collision as resisting the flow. Tunnelling between modes gives 42% of it, or 0.57 W/(m K), which is left out of the shares of the heat above. Our own correction for the longest sound waves, which phono3py's mesh samples poorly, gives 10% of the conductivity. In grains of 100 nm, whose walls scatter every phonon, it is 1.26 W/(m K), or 93% as much. That includes 0.57 W/(m K) of tunnelling, which was calculated again with the walls' scattering added to the modes' widths. Of the heat in those grains, tunnelling aside, half is carried below 59 cm⁻¹ and nine tenths below 375, and the lowest three branches carry 69%. With tunnelling, the conductivity within such a grain is 1.25 W/(m K) along a, 1.21 along b and 1.30 along c. Tunnelling isn't calculated again for the mean values without four-phonon scattering and with one isotope of each element, but is held at 0.57 W/(m K).", "By the fitted force constants, the lowest optical mode at Γ is 85 cm⁻¹, moving the atoms mostly along a, with 57% of its kinetic energy on Zn, 30% on O (10% on O1) and 13% on P; and the lowest mode of the waves that double the cell, at q = (0, 0, 1/2), is 45 cm⁻¹, with 41% of its kinetic energy on Zn, 32% on O (12% on O1 and 10% on O4), 14% on P and 13% on Fe. A mode can be low because its atoms are heavy, so these shares needn't show which atom is held most loosely.", "At 600 K its phonons are strongly damped. Heat then also shifts their frequencies, which is left out, and can change the value by a third or more.", "A separate calculation of its harmonic spectrum, by frozen waves, found no imaginary mode at its own wavevectors.", "The remaining notes are on the crystal's structure and ground state.", "The crystal's relaxation began in space group P-3 with 13 atoms in the primitive cell, and didn't keep that symmetry.", "The magnetic order is undecided, since the lowest states are too close to rank with confidence.", "The gap depends on the order: in r²SCAN+U and on the same k-points, another state, with opposed spins and no net moment, has a gap that is 0.10 eV wider."]}, "run_times": {"this_property": ["Drawing of randomly displaced supercells: 3 s on 4 vCPUs (AMD EPYC).", "r²SCAN+U single point, 141 runs (spin-polarised): from 19 s (65 atoms, 4 k-points) to 2.3 min (65 atoms, 6 k-points) on 16 vCPUs, summing to 2.0 h.", "r²SCAN+U single point, 2 runs (39 atoms, 6 k-points, spin-polarised): 46 s to 1.7 min each on 4 vCPUs (AMD EPYC).", "r²SCAN+U single point, 3 runs (spin-polarised): from 2.8 min (39 atoms, 2×2×2 k-mesh) to 12 min (65 atoms, 4 k-points) on 16 vCPUs (AMD EPYC), summing to 25 min.", "PBEsol+U single point, 4 runs (13 atoms, spin-polarised): from 11 s (48 k-points, light settings) to 23 s (75 k-points) on 4 vCPUs (AMD EPYC), summing to 61 s.", "PBEsol+U search for the lowest filling of the orbitals, 2 runs (13 atoms, 18 k-points, spin-polarised, light settings): 9 to 13 s each on 4 vCPUs (AMD EPYC).", "PBEsol+U relaxation, 2 runs (13 atoms, spin-polarised): 25 s (75 k-points, 8 steps) and 27 s (288 k-points, 2 steps) on 16 vCPUs (AMD EPYC).", "PBEsol+U single point with band energies, 2 runs (13 atoms, 288 k-points, spin-polarised): 18 s (bands at 14 k-points) and 22 s (bands at 195 k-points) on 16 vCPUs (AMD EPYC).", "PBEsol+U DFPT permittivity and Born charges with their ground state (13 atoms, 108 k-points, further k-points of its own for the field's response, spin-polarised): 1.9 min on 16 vCPUs (AMD EPYC).", "phono3py and FourPhonon, phonon Boltzmann transport with three-phonon scattering and randomly sampled four-phonon processes, after a fit of force constants to given forces (13 atoms, 567 three-phonon q-points): 8.3 min on 16 vCPUs (AMD EPYC).", "Together these used 42 vCPU-hours."]}}